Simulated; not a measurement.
{"formula": "Sc2Ru4GaAl", "space_group": "P4/mmm", "property": "relaxed structure and formation energy", "method": {"name": "r²SCAN", "program": "dft", "known_error": "On alloys and other crystals with few anions or none in our tests, it missed measured formation enthalpies by 0.05 eV per atom and volumes by 1.5% on average. Its competing phases and elements may have used any of our builds. Put on one zero, their energies agreed within 0.13 meV per atom in nine of ten, but about one magnetic run in fifty ended in another state."}, "notes": ["A learned potential took the relaxation's first steps, and DFT finished it. No distortion of lower symmetry was looked for, except any that an order of spins or orbitals brings, so the crystal may be unstable against one.", "The hull is built from a list of measured and predicted phases of these elements, in the same method. Most of those were relaxed by a learned potential and then loosely by DFT, which in a few left the potential's cell as it was.", "In our tests the cohesive energies of 22 transition metals missed by 0.4 eV per atom on average, and a compound carries its elements' errors in proportion.", "The states at the Fermi level are averaged over about 0.1 eV.", "A label such as Sc1 counts that element's sites, in the structure's order.", "Our list of phases has no other structure of this formula, so none was compared."], "caution": "Some of these results are doubtful; see the notes after them.", "values": {"formation_energy_eV_per_atom": -0.53, "energy_above_hull_meV_per_atom": 49, "cohesive_energy_eV_per_atom": 5.49, "band_gap_eV": 0.0, "states_at_fermi_level_per_eV_per_atom": 1.07, "unenhanced_sommerfeld_coefficient_mJ_per_K2_per_mol_of_atoms": 2.51, "density_g_per_cm3": 8.31, "volume_Å3_per_atom": 14.77, "magnetic_order": "none", "list_of_orders": [{"order": "parallel spins (0.2 μB on Ru)", "energy_meV_per_magnetic_atom": -1.8}, {"order": "no moments", "energy_meV_per_magnetic_atom": 0}], "dimensions_of_bonding": 3, "is_polar": false, "nearest_neighbours_Å": {"Ru–Al": 2.67, "Sc–Ru": 2.67, "Ru–Ga": 2.68}, "neighbours": {"Sc1": "8 Ru at 2.67 Å, 4 Al at 3.09 Å and 2 Ga at 3.09 Å", "Sc2": "8 Ru at 2.68 Å, 4 Ga at 3.09 Å and 2 Al at 3.09 Å", "Ru": "4 Sc (2 at 2.67 and 2 at 2.68 Å), 2 Al at 2.67 Å, 2 Ga at 2.68 Å and 6 Ru (5 at 3.09 and 1 at 3.10 Å)", "Ga": "8 Ru at 2.68 Å and 6 Sc at 3.09 Å", "Al": "8 Ru at 2.67 Å and 6 Sc at 3.09 Å"}, "lowest_mixture_of_other_formulas": [{"formula": "ScRu2", "space_group": "P6_3/mmc", "share_of_atoms": 0.375, "formation_energy_eV_per_atom": -0.404, "structure_is_from": "the Materials Project"}, {"formula": "ScRuGa", "space_group": "P-62m", "share_of_atoms": 0.375, "formation_energy_eV_per_atom": -0.665, "structure_is_by_analogy": true}, {"formula": "RuAl", "space_group": "Pm-3m", "share_of_atoms": 0.25, "formation_energy_eV_per_atom": -0.712, "structure_is_from": "the Materials Project"}], "energy_above_that_mixture_meV_per_atom": 49}, "structure": {"cell": {"a": 4.37, "c": 6.186}, "sites": [["Sc", "1a", 0, 0, 0], ["Sc", "1d", 0.5, 0.5, 0.5], ["Ru", "4i", 0, 0.5, 0.2494], ["Ga", "1b", 0, 0, 0.5], ["Al", "1c", 0.5, 0.5, 0]], "relaxed_in": "r²SCAN", "before_relaxation": {"source": "a calculated one from the Open Quantum Materials Database", "space_group": "P4/mmm", "cell": {"a": 4.4, "c": 6.228}, "sites": [["Sc", "1a", 0, 0, 0], ["Sc", "1d", 0.5, 0.5, 0.5], ["Ru", "4i", 0, 0.5, 0.2479], ["Ga", "1b", 0, 0, 0.5], ["Al", "1c", 0.5, 0.5, 0]]}}, "notes_on_the_results": {"notes": ["The formation energy is relative to hcp Sc (ferromagnetic in r²SCAN, unlike the real metal; the moments lower that metal by about 40 meV per Sc atom), hcp Ru, α-Ga and fcc Al.", "This is the lowest state found from nine collinear starts. The list's distances and energies, per Ru, are from rougher runs with fewer k-points, on the structure relaxed from parallel spins. With the two compared states relaxed and with the full k-points, the lowest of them loses its moments."]}, "run_times": {"relaxation_and_ground_state": ["The learned potential PET-MAD, first guess at the structure, which DFT may not use (8 atoms): 10 s on 4 vCPUs (AMD EPYC).", "r²SCAN single point, 23 runs: from 11 s (8 atoms, 256 k-points, light settings) to 86 s (16 atoms, 128 k-points, spin-polarised, light settings) on 4 vCPUs (Intel Xeon), summing to 14 min.", "r²SCAN single point, 4 runs (16 atoms, 128 k-points, spin-polarised, light settings): 10 to 26 s each on 16 vCPUs, summing to 60 s.", "r²SCAN relaxation (8 atoms, 288 k-points, 5 steps): 31 s on 4 vCPUs (Intel Xeon).", "r²SCAN single point with band energies (8 atoms, 392 k-points, bands at 186 k-points): 30 s on 4 vCPUs (Intel Xeon).", "Together these used 76 vCPU-minutes."]}}